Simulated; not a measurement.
{"formula": "Ba2Ag5Al4Ge", "space_group": "Amm2", "property": "electric field gradients and quadrupole couplings", "method": {"name": "r²SCAN", "program": "dft", "known_error": "In our tests on 74 crystals, 83 quadrupole couplings of various elements lay typically 10% from the measured ones, and within 25% four times in five, though small ones can be far off."}, "notes": ["The gradients are for atoms at rest. Vzz is the tensor's principal value of largest size. A coupling is the size of eQVzz/h, for the isotope's tabulated quadrupole moment Q (Stone, IAEA, INDC(NDS)-0833, 2021). A site's number counts its element's sites in the structure's order."], "caution": "Some of these results are doubtful; see the notes after them.", "values": {"sites": {"Ba1": {"Vzz_1e21_V_per_m2": -7.09, "asymmetry": 0.66, "isotope": "137Ba", "quadrupole_coupling_size_MHz": 40.5, "highest_NQR_line_MHz": 21.7}, "Ba2": {"Vzz_1e21_V_per_m2": 7.1, "asymmetry": 0.97, "isotope": "137Ba", "quadrupole_coupling_size_MHz": 40.5, "highest_NQR_line_MHz": 23.2}, "Ag1": {"Vzz_1e21_V_per_m2": -8.51, "asymmetry": 0.0}, "Ag2": {"Vzz_1e21_V_per_m2": 9.56, "asymmetry": 0.45}, "Ag3": {"Vzz_1e21_V_per_m2": 7.89, "asymmetry": 0.08}, "Al": {"Vzz_1e21_V_per_m2": -1.52, "asymmetry": 0.98, "isotope": "27Al", "quadrupole_coupling_size_MHz": 5.37, "highest_NQR_line_MHz": 1.43}, "Ge": {"Vzz_1e21_V_per_m2": -6.3, "asymmetry": 0.06, "isotope": "73Ge", "quadrupole_coupling_size_MHz": 29.8, "highest_NQR_line_MHz": 4.97}}}, "structure": {"cell": {"a": 5.51, "b": 11.083, "c": 8.73}, "sites": [["Ba", "2a", 0, 0, 0], ["Ba", "2b", 0.5, 0, 0.3609], ["Ag", "2a", 0, 0, 0.6039], ["Ag", "4d", 0, 0.2003, 0.4003], ["Ag", "4e", 0.5, 0.1995, 0.9491], ["Al", "8f", 0.2486, 0.2041, 0.6732], ["Ge", "2b", 0.5, 0, 0.7595]], "relaxed_in": "r²SCAN", "starting_structure": "a calculated one, made by putting other elements into a structure from the Materials Project or the Crystallography Open Database and relaxing it with the learned potential PET-OMat"}, "ground_state": {"method": "r²SCAN", "program": "dft", "energy_above_hull_meV_per_atom": 13, "magnetic_order": "none"}, "notes_on_the_results": {"notes": ["By Löwdin's projections, Al's p orbital along the axis of Vzz holds 0.96 electrons, and the two across it 0.79 each on average. These counts move charge from anions to cations, so they compare only between sites with like neighbours, and to about 0.03 electron. In our tests an imbalance of under 0.2 electron followed the gradient poorly.", "At Ba1, Ba2, Ag1, Ag2, Ag3 and Ge, a coarser mesh of k-points may change the gradient by up to a quarter, or by 0.04 × 10²¹ V/m² where it is small.", "Where the asymmetry is near 1, Vzz's sign and axis say little."]}, "run_times": {"this_property": ["r²SCAN single point with electric field gradients, 2 runs (12 atoms): 23 s (336 k-points) and 33 s (720 k-points) on 16 vCPUs (AMD EPYC).", "r²SCAN single point (12 atoms, 336 k-points): 24 s on 16 vCPUs (AMD EPYC).", "Together these used 21 vCPU-minutes."]}}